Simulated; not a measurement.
{"formula": "La8PtGa2", "space_group": "C2/m", "property": "relaxed structure and formation energy", "method": {"name": "r²SCAN", "program": "dft", "known_error": "On alloys and other crystals with few anions or none in our tests, it missed measured formation enthalpies by 0.05 eV per atom and volumes by 1.5% on average. Its competing phases and elements may have used any of our builds. Put on one zero, their energies agreed within 0.13 meV per atom in nine of ten, but about one magnetic run in fifty ended in another state."}, "notes": ["The values with spin–orbit coupling rest on a further run, with no atom moved. All the others leave it out.", "The hull is built from a list of measured and predicted phases of these elements, in the same method. Most of those were relaxed by a learned potential and then loosely by DFT, which in a few left the potential's cell as it was.", "In our tests the cohesive energies of 22 transition metals missed by 0.4 eV per atom on average, and a compound carries its elements' errors in proportion.", "The states at the Fermi level are averaged over about 0.1 eV.", "A label such as La1 counts that element's sites, in the structure's order.", "The formation energy is relative to double hcp La, fcc Pt and α-Ga.", "Our list of phases has no other structure of this formula, so none was compared."], "values": {"formation_energy_eV_per_atom": -0.492, "energy_above_hull_meV_per_atom": 39, "cohesive_energy_eV_per_atom": 4.38, "band_gap_eV": 0.0, "states_at_fermi_level_per_eV_per_atom": 0.79, "unenhanced_sommerfeld_coefficient_mJ_per_K2_per_mol_of_atoms": 1.85, "density_g_per_cm3": 7.1, "volume_Å3_per_atom": 30.73, "magnetic_order": "none", "formation_energy_with_spin_orbit_eV_per_atom": -0.487, "band_gap_with_spin_orbit_eV": 0.0, "states_at_fermi_level_with_spin_orbit_per_eV_per_atom": 0.8, "dimensions_of_bonding": 3, "is_polar": false, "nearest_neighbours_Å": {"La–Pt": 3.03, "La–Ga": 3.17}, "neighbours": {"La1": "1 Pt at 3.17 Å, 2 Ga at 3.44 Å and 10 La at 3.51 to 3.97 Å", "La2": "1 Pt at 3.14 Å, 3 Ga (2 at 3.17 and 1 at 3.32 Å) and 7 La at 3.42 to 3.85 Å", "La3": "4 Ga (1 at 3.20, 2 at 3.33 and 1 at 3.82 Å) and 8 La at 3.42 to 3.83 Å", "La4": "2 Pt at 3.03 Å, 8 La at 3.19 to 3.97 Å and 1 Ga at 3.29 Å", "Pt": "8 La (4 at 3.03, 2 at 3.14 and 2 at 3.17 Å) [cube]", "Ga": "10 La at 3.17 to 3.82 Å"}, "lowest_mixture_of_other_formulas": [{"formula": "La3Ga", "space_group": "P2_1/c", "share_of_atoms": 0.636, "formation_energy_eV_per_atom": -0.38, "structure_is_from": "our own calculations"}, {"formula": "La7Pt3", "space_group": "P6_3mc", "share_of_atoms": 0.303, "formation_energy_eV_per_atom": -0.844, "structure_is_from": "the Materials Project"}, {"formula": "La5Ga3", "space_group": "P4/ncc", "share_of_atoms": 0.061, "formation_energy_eV_per_atom": -0.557, "structure_is_from": "the Materials Project"}], "energy_above_that_mixture_meV_per_atom": 39}, "structure": {"cell": {"a": 19.579, "b": 5.152, "c": 6.92, "beta": 104.46}, "sites": [["La", "4i", 0.0911, 0, 0.4486], ["La", "4i", 0.1575, 0, 0.9701], ["La", "4i", 0.287, 0, 0.7035], ["La", "4i", 0.4796, 0, 0.209], ["Pt", "2a", 0, 0, 0], ["Ga", "4i", 0.3185, 0, 0.2717]], "relaxed_in": "r²SCAN", "before_relaxation": {"source": "a calculated one from the Alexandria database", "space_group": "C2/m", "cell": {"a": 19.397, "b": 5.159, "c": 6.981, "beta": 104.46}, "sites": [["La", "4i", 0.0919, 0, 0.4519], ["La", "4i", 0.1577, 0, 0.971], ["La", "4i", 0.2894, 0, 0.6988], ["La", "4i", 0.4793, 0, 0.2125], ["Pt", "2a", 0, 0, 0], ["Ga", "4i", 0.3174, 0, 0.2698]]}}, "notes_on_the_results": {"notes": ["DFT reaches this structure both by itself and after a learned potential has taken the relaxation's first steps. No distortion of lower symmetry was looked for, except any that an order of spins or orbitals brings, so the crystal may be unstable against one.", "No lower state came from starting with parallel or opposed spins."]}, "run_times": {"relaxation_and_ground_state": ["The learned potential PET-MAD, first guess at the structure, which DFT may not use (11 atoms): 12 s on 4 vCPUs (AMD EPYC).", "r²SCAN single point, 3 runs (11 atoms): from 19 s (120 k-points, light settings) to 89 s (36 k-points, spin-polarised) on 4 vCPUs (AMD EPYC), summing to 2.8 min.", "r²SCAN single point, 13 runs (11 atoms): from 17 s to 30 s (both of those: 120 k-points, spin-polarised, light settings) on 16 vCPUs, summing to 4.9 min.", "r²SCAN relaxation, 4 runs (11 atoms): from 13 s (48 k-points, 5 steps) to 81 s (135 k-points, spin-polarised, 10 steps) on 16 vCPUs (AMD EPYC), summing to 3.0 min.", "r²SCAN single point with band energies (11 atoms, 144 k-points, bands at 225 k-points): 28 s on 16 vCPUs (AMD EPYC).", "r²SCAN single point with density of states (11 atoms, 64 k-points, 512-point k-mesh for the density of states): 20 s on 16 vCPUs (AMD EPYC).", "r²SCAN+SOC single point with density of states (11 atoms, 64 k-points, 512-point k-mesh for the density of states): 90 s on 16 vCPUs (AMD EPYC).", "Together these used 2.9 vCPU-hours."]}}